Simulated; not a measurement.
{"formula": "C15H23NO", "space_group": "C2", "property": "electric field gradients and quadrupole couplings", "method": {"name": "r²SCAN+rVV10", "program": "dft", "known_error": "In our tests on 74 crystals, 83 quadrupole couplings of various elements lay typically 10% from the measured ones, and within 25% four times in five, though small ones can be far off."}, "notes": ["The gradients are for atoms at rest. Vzz is the tensor's principal value of largest size. A coupling is the size of eQVzz/h, for the isotope's tabulated quadrupole moment Q (Stone, IAEA, INDC(NDS)-0833, 2021). A site's number counts its element's sites in the structure's order.", "Our tests had no ²H, and no ¹⁴N in a molecule. Where water or a CH₃, NH₃ or NH₄ group turns, a measured coupling is an average, and can be far smaller.", "The remaining notes are on the crystal's structure and ground state.", "In a crystal of molecules, the gap in r²SCAN+rVV10 was typically 35 to 45% narrower than by G₀W₀ in our tests."], "caution": "Some of these results are doubtful; see the notes after them.", "structure": {"cell": {"a": 15.991, "b": 5.78, "c": 14.488, "beta": 95.82}, "sites": [["C", "4c", 0.0288, -0.0047, 0.2134], ["C", "4c", 0.065, 0.0478, 0.3847], ["C", "4c", 0.0784, 0.3778, 0.2758], ["C", "4c", 0.0871, 0.1159, 0.2884], ["C", "4c", 0.1022, 0.4572, 0.9253], ["C", "4c", 0.1091, 0.6279, 0.5954], ["C", "4c", 0.1323, 0.2437, 0.9584], ["C", "4c", 0.1472, 0.5849, 0.8658], ["C", "4c", 0.176, 0.2517, 0.6483], ["C", "4c", 0.1906, 0.4916, 0.6108], ["C", "4c", 0.2077, 0.1591, 0.9316], ["C", "4c", 0.2224, 0.5, 0.838], ["C", "4c", 0.2307, 0.1395, 0.2258], ["C", "4c", 0.2523, 0.2867, 0.8717], ["C", "4c", 0.2447, 0.1338, 0.3297], ["H", "4c", 0.0004, 0.0958, 0.3937], ["H", "4c", 0.0358, 0.0555, 0.7851], ["H", "4c", 0.0143, 0.4279, 0.2867], ["H", "4c", 0.0308, 0.8083, 0.2235], ["H", "4c", 0.0432, 0.5245, 0.9449], ["H", "4c", 0.0478, 0.034, 0.1447], ["H", "4c", 0.0719, 0.8611, 0.3947], ["H", "4c", 0.0609, 0.5259, 0.5551], ["H", "4c", 0.0867, 0.6744, 0.6616], ["H", "4c", 0.1069, 0.1358, 0.4378], ["H", "4c", 0.0973, 0.1428, 0.0046], ["H", "4c", 0.0887, 0.4309, 0.2054], ["H", "4c", 0.121, 0.4753, 0.3252], ["H", "4c", 0.1187, 0.787, 0.5573], ["H", "4c", 0.1239, 0.7518, 0.8405], ["H", "4c", 0.1408, 0.2587, 0.7088], ["H", "4c", 0.14, 0.1512, 0.5943], ["H", "4c", 0.1893, 0.7218, 0.1505], ["H", "4c", 0.2317, -0.006, 0.9578], ["H", "4c", 0.2134, 0.3111, 0.1989], ["H", "4c", 0.2336, 0.2992, 0.3623], ["H", "4c", 0.2357, 0.1652, 0.6684], ["H", "4c", 0.2507, 0.822, 0.4821], ["O", "4c", 0.2212, 0.4704, 0.5202], ["N", "4c", 0.1724, 0.0225, 0.2806]], "relaxed_in": "r²SCAN+rVV10", "starting_structure": "a measured one from the Crystallography Open Database"}, "values": {"sites": {"C1": {"Vzz_1e21_V_per_m2": 0.41, "asymmetry": 0.77}, "C2": {"Vzz_1e21_V_per_m2": 0.54, "asymmetry": 0.21}, "C3": {"Vzz_1e21_V_per_m2": 0.32, "asymmetry": 0.62}, "C4": {"Vzz_1e21_V_per_m2": 2.23, "asymmetry": 0.07}, "C5": {"Vzz_1e21_V_per_m2": 2.88, "asymmetry": 0.24}, "C6": {"Vzz_1e21_V_per_m2": 0.42, "asymmetry": 0.15}, "C7": {"Vzz_1e21_V_per_m2": 2.7, "asymmetry": 0.24}, "C8": {"Vzz_1e21_V_per_m2": 2.68, "asymmetry": 0.15}, "C9": {"Vzz_1e21_V_per_m2": 0.66, "asymmetry": 0.19}, "C10": {"Vzz_1e21_V_per_m2": 3.69, "asymmetry": 0.11}, "C11": {"Vzz_1e21_V_per_m2": 3.21, "asymmetry": 0.02}, "C12": {"Vzz_1e21_V_per_m2": 2.83, "asymmetry": 0.37}, "C13": {"Vzz_1e21_V_per_m2": 2.14, "asymmetry": 0.19}, "C14": {"Vzz_1e21_V_per_m2": 2.79, "asymmetry": 0.14}, "C15": {"Vzz_1e21_V_per_m2": 1.97, "asymmetry": 0.4}, "H1": {"Vzz_1e21_V_per_m2": 2.83, "asymmetry": 0.03, "isotope": "2H", "quadrupole_coupling_size_MHz": 0.196, "highest_NQR_line_MHz": 0.148}, "H2": {"Vzz_1e21_V_per_m2": 2.8, "asymmetry": 0.03, "isotope": "2H", "quadrupole_coupling_size_MHz": 0.194, "highest_NQR_line_MHz": 0.147}, "H3": {"Vzz_1e21_V_per_m2": 2.82, "asymmetry": 0.03, "isotope": "2H", "quadrupole_coupling_size_MHz": 0.195, "highest_NQR_line_MHz": 0.148}, "H4": {"Vzz_1e21_V_per_m2": 2.82, "asymmetry": 0.02, "isotope": "2H", "quadrupole_coupling_size_MHz": 0.195, "highest_NQR_line_MHz": 0.147}, "H5": {"Vzz_1e21_V_per_m2": 2.92, "asymmetry": 0.06, "isotope": "2H", "quadrupole_coupling_size_MHz": 0.202, "highest_NQR_line_MHz": 0.155}, "H6": {"Vzz_1e21_V_per_m2": 2.82, "asymmetry": 0.03, "isotope": "2H", "quadrupole_coupling_size_MHz": 0.195, "highest_NQR_line_MHz": 0.148}, "H7": {"Vzz_1e21_V_per_m2": 2.8, "asymmetry": 0.03, "isotope": "2H", "quadrupole_coupling_size_MHz": 0.193, "highest_NQR_line_MHz": 0.146}, "H8": {"Vzz_1e21_V_per_m2": 2.82, "asymmetry": 0.03, "isotope": "2H", "quadrupole_coupling_size_MHz": 0.195, "highest_NQR_line_MHz": 0.147}, "H9": {"Vzz_1e21_V_per_m2": 2.81, "asymmetry": 0.02, "isotope": "2H", "quadrupole_coupling_size_MHz": 0.194, "highest_NQR_line_MHz": 0.147}, "H10": {"Vzz_1e21_V_per_m2": 2.76, "asymmetry": 0.04, "isotope": "2H", "quadrupole_coupling_size_MHz": 0.191, "highest_NQR_line_MHz": 0.145}, "H11": {"Vzz_1e21_V_per_m2": 2.92, "asymmetry": 0.06, "isotope": "2H", "quadrupole_coupling_size_MHz": 0.202, "highest_NQR_line_MHz": 0.154}, "H12": {"Vzz_1e21_V_per_m2": 2.81, "asymmetry": 0.02, "isotope": "2H", "quadrupole_coupling_size_MHz": 0.194, "highest_NQR_line_MHz": 0.147}, "H13": {"Vzz_1e21_V_per_m2": 2.77, "asymmetry": 0.02, "isotope": "2H", "quadrupole_coupling_size_MHz": 0.191, "highest_NQR_line_MHz": 0.145}, "H14": {"Vzz_1e21_V_per_m2": 2.82, "asymmetry": 0.03, "isotope": "2H", "quadrupole_coupling_size_MHz": 0.195, "highest_NQR_line_MHz": 0.147}, "H15": {"Vzz_1e21_V_per_m2": 2.87, "asymmetry": 0.07, "isotope": "2H", "quadrupole_coupling_size_MHz": 0.199, "highest_NQR_line_MHz": 0.152}, "H16": {"Vzz_1e21_V_per_m2": 2.82, "asymmetry": 0.03, "isotope": "2H", "quadrupole_coupling_size_MHz": 0.195, "highest_NQR_line_MHz": 0.148}, "H17": {"Vzz_1e21_V_per_m2": 2.84, "asymmetry": 0.02, "isotope": "2H", "quadrupole_coupling_size_MHz": 0.196, "highest_NQR_line_MHz": 0.148}, "H18": {"Vzz_1e21_V_per_m2": 2.88, "asymmetry": 0.05, "isotope": "2H", "quadrupole_coupling_size_MHz": 0.199, "highest_NQR_line_MHz": 0.152}, "H19": {"Vzz_1e21_V_per_m2": 2.84, "asymmetry": 0.06, "isotope": "2H", "quadrupole_coupling_size_MHz": 0.197, "highest_NQR_line_MHz": 0.15}, "H20": {"Vzz_1e21_V_per_m2": 2.76, "asymmetry": 0.09, "isotope": "2H", "quadrupole_coupling_size_MHz": 0.191, "highest_NQR_line_MHz": 0.148}, "H21": {"Vzz_1e21_V_per_m2": 2.73, "asymmetry": 0.1, "isotope": "2H", "quadrupole_coupling_size_MHz": 0.188, "highest_NQR_line_MHz": 0.146}, "H22": {"Vzz_1e21_V_per_m2": 2.8, "asymmetry": 0.02, "isotope": "2H", "quadrupole_coupling_size_MHz": 0.194, "highest_NQR_line_MHz": 0.146}, "H23": {"Vzz_1e21_V_per_m2": 3.93, "asymmetry": 0.17, "isotope": "2H", "quadrupole_coupling_size_MHz": 0.272, "highest_NQR_line_MHz": 0.215}, "O": {"Vzz_1e21_V_per_m2": -17.0, "asymmetry": 0.85, "isotope": "17O", "quadrupole_coupling_size_MHz": 10.5, "highest_NQR_line_MHz": 2.86}, "N": {"Vzz_1e21_V_per_m2": -8.67, "asymmetry": 0.69, "Vzz_axis": "at 69° to its shortest bond (to C)", "isotope": "14N", "quadrupole_coupling_size_MHz": 4.29, "highest_NQR_line_MHz": 3.95}}}, "ground_state": {"method": "r²SCAN+rVV10", "program": "dft", "energy_above_hull_meV_per_atom": 131, "magnetic_order": "none"}, "notes_on_the_results": {"notes": ["By Löwdin's projections, N's p orbital along the axis of Vzz holds 1.61 electrons, and the two across it 1.14 each on average. These counts move charge from anions to cations, so they compare only between sites with like neighbours, and to about 0.03 electron. In our tests such counts followed large changes of a gradient, but not always those of about 10%.", "Where the asymmetry is near 1, Vzz's sign and axis say little.", "The remaining notes are on the crystal's structure and ground state.", "Its volume ends 7% smaller than in the measured structure from which it began. The calculation leaves out thermal and zero-point expansion."]}, "run_times": {"this_property": ["r²SCAN+rVV10 single point with electric field gradients (80 atoms, 80 k-points): 41 s on 16 vCPUs (Intel Xeon).", "r²SCAN+rVV10 single point (80 atoms, 80 k-points): 80 s on 16 vCPUs (Intel Xeon).", "Together these used 32 vCPU-minutes."]}}